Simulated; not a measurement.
{"formula": "Ca12Al14O33", "space_group": "I-4", "property": "the electronic and static permittivities, Born charges and optical vibrations at Γ", "method": {"name": "the dielectric response, starting from the crystal as relaxed in r²SCAN", "program": "our DFT code", "run_in": "r²SCAN", "as_run": ["Our DFT code calculated the response to a field and the vibrations at Γ by perturbation theory in r²SCAN, for the relaxed crystal."], "by_quantity": ["birefringence: r²SCAN, of the electrons alone, at long wavelengths; in size", "refractive index: r²SCAN, of the electrons alone, at long wavelengths"], "in_general": "Perturbation theory gives the electronic permittivity and, except in most magnets, the Born charges. Where it can't take the ground state's functional, another stands in. Harmonic vibrations give the ions' part. Against measurements, r²SCAN's electronic permittivity was typically 5% off (HSE06's 2%), at worst 31% high or 66% low, and the top frequency 3%. Across 120 crystals, r²SCAN's static permittivity was typically 4% off below 20, and 21% above. Our DFT code gives the electrons' response and force constants. A repeat uses VASP. Our own scripts take slopes where runs give only forces or Berry phases, impose symmetry and sum rules, find the modes, and apply Gonze and Lee's formulas.", "caveats": ["The real crystal has an extra oxide ion in a sixth of its cages, at random. This is an ordered model of it."]}, "notes": ["Our DFT code calculated the response to a field and the vibrations at Γ by perturbation theory in r²SCAN, for the relaxed crystal."], "caution": "Some of these results are doubtful; see the notes after them.", "structure": {"cell": {"a": 12.002, "c": 11.903}, "sites": [["Ca", "4e", 0, 0, 0.3213], ["Ca", "4f", 0, 0.5, 0.5144], ["Ca", "8g", 0.1113, 0.2468, 0.1227], ["Ca", "8g", 0.1352, 0.7543, 0.6232], ["Al", "2a", 0, 0, 0], ["Al", "2c", 0, 0.5, 0.25], ["Al", "8g", 0.0165, 0.7692, 0.8567], ["Al", "8g", 0.0181, 0.7304, 0.3925], ["Al", "8g", 0.1259, 0.2504, 0.6256], ["O", "2b", 0, 0, 0.5], ["O", "8g", 0.0353, 0.192, 0.7232], ["O", "8g", 0.0373, 0.308, 0.5249], ["O", "8g", 0.058, 0.5972, 0.3411], ["O", "8g", 0.0594, 0.8932, 0.9207], ["O", "8g", 0.0675, 0.3181, 0.9364], ["O", "8g", 0.0691, 0.1938, 0.3068], ["O", "8g", 0.1473, 0.7114, 0.816], ["O", "8g", 0.1534, 0.7797, 0.4273]], "relaxed_in": "r²SCAN", "starting_structure": "a calculated one from the Alexandria database"}, "values": {"electronic_permittivity": 2.68, "static_permittivity": null, "refractive_index": 1.638, "birefringence": 0.006, "lowest_optical_vibration_at_Γ_in_cm⁻¹": 38, "highest_vibration_at_Γ_without_the_longitudinal_shift_in_cm⁻¹": 933, "highest_vibration_at_Γ_with_the_longitudinal_shift_in_cm⁻¹": 935}, "notes_on_the_results": {"notes": ["Electronic permittivity ε∞, with the ions held: 2.67 in the plane of a and b and 2.70 along c, with a mean of 2.68. Well below the gap and above the vibrations, the mean gives a refractive index of 1.638, and the birefringence is 0.006, with the higher index for a field along c.", "Born charges in e, as means over directions, with their range over an element's sites: Ca +2.17 to +2.27, Al +2.42 to +2.55, O −2.15 to −1.82.", "The static permittivity is too unsure to count as a result. It rests on a polar vibration so soft, at 38 cm⁻¹, that a small error in the forces would change it by more than a fifth. As calculated, the static permittivity would be 18.6 in the plane of a and b and 6.81 along c, with a mean of 14.7. The polar vibrations' mean frequency, weighted by what each adds and taken over inverse squares, is only roughly 48 cm⁻¹.", "Optical vibrations at Γ, without the longitudinal shift, run from 38 to 933 cm⁻¹, and number 174. The lowest one's kinetic energy is 74% O and 20% Ca, and the highest one's 74% O and 26% Al. With the field that a long polar wave brings, the highest frequency in any direction is 935 cm⁻¹."], "on_the_method": {"caveats": ["The static permittivity is too unsure to count as a result. It rests on a polar vibration so soft, at 38 cm⁻¹, that a small error in the forces would change it by more than a fifth."]}}, "run_times": {"this_calculation": ["Our DFT code, r²SCAN DFPT Γ-point phonons, permittivity and Born charges with their ground state (59 atoms, 3×3×3 k-mesh, further k-points of its own for the field's response): 7.8 min on 16 vCPUs (Intel Xeon)."]}}